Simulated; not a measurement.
{"formula": "RbKAgP", "space_group": "P2_1/m", "property": "relaxed structure and formation energy", "method": {"name": "r²SCAN+rVV10", "program": "dft"}, "notes": ["A learned potential took the relaxation's first steps, and DFT finished it. No distortion of lower symmetry was looked for, except any that an order of spins or orbitals brings, so the crystal may be unstable against one.", "The hull is built from a list of measured and predicted phases of these elements, in the same method. Most of those were relaxed by a learned potential and then loosely by DFT, which in a few left the potential's cell as it was.", "In our tests the cohesive energies of 22 transition metals missed by 0.4 eV per atom on average, and a compound carries its elements' errors in proportion.", "The formation energy is relative to bcc Rb, bcc K, fcc Ag and black P (measured enthalpies usually start from red P or else from white P, which lies higher).", "Our list of phases has no other structure of this formula, so none was compared.", "The gap in r²SCAN+rVV10 is typically 20 to 30% too narrow, by our tests."], "structure": {"cell": {"a": 6.199, "b": 5.944, "c": 6.482, "beta": 104.48}, "sites": [["Rb", "2e", 0.4578, 0.25, 0.813], ["K", "2e", 0.8057, 0.25, 0.4813], ["Ag", "2a", 0, 0, 0], ["P", "2e", 0.2364, 0.25, 0.2605]], "relaxed_in": "r²SCAN+rVV10", "before_relaxation": {"source": "a calculated one from the Open Quantum Materials Database", "space_group": "P2_1/m", "cell": {"a": 6.355, "b": 6.119, "c": 6.463, "beta": 104.48}, "sites": [["Rb", "2e", 0.4643, 0.25, 0.8106], ["K", "2e", 0.813, 0.25, 0.473], ["Ag", "2a", 0, 0, 0], ["P", "2e", 0.2383, 0.25, 0.2553]]}}, "values": {"formation_energy_eV_per_atom": -0.422, "energy_above_hull_meV_per_atom": 2, "cohesive_energy_eV_per_atom": 2.54, "band_gap_eV": 1.44, "gap_is_direct": true, "least_direct_gap_eV": 1.44, "density_g_per_cm3": 3.78, "volume_Å3_per_atom": 28.91, "magnetic_order": "none", "dimensions_of_bonding": 3, "is_polar": false, "nearest_neighbours_Å": {"Ag–P": 2.44, "K–P": 3.33, "Rb–K": 3.4}, "neighbours": {"Rb": "5 K at 3.40 to 4.33 Å, 4 P (1 at 3.50, 1 at 3.51 and 2 at 3.62 Å), 4 Ag (2 at 3.60 and 2 at 3.67 Å) and 2 Rb at 3.79 Å", "K": "4 P (1 at 3.33, 2 at 3.45 and 1 at 3.46 Å), 5 Rb at 3.40 to 4.33 Å, 4 Ag (2 at 3.60 and 2 at 3.91 Å) and 2 K at 3.80 Å", "Ag": "2 P at 2.44 Å (180° apart), 2 Ag at 2.97 Å, 2 K at 3.60 Å and 4 Rb (2 at 3.60 and 2 at 3.67 Å)", "P": "2 Ag at 2.44 Å (75° apart), 4 K (1 at 3.33, 2 at 3.45 and 1 at 3.46 Å) and 4 Rb (1 at 3.50, 1 at 3.51 and 2 at 3.62 Å)"}, "lowest_mixture_of_other_formulas": [{"formula": "K2AgP", "space_group": "Cmcm", "share_of_atoms": 0.5, "formation_energy_eV_per_atom": -0.438, "structure_is_from": "the Materials Project"}, {"formula": "Rb2AgP", "space_group": "Cmcm", "share_of_atoms": 0.5, "formation_energy_eV_per_atom": -0.411, "structure_is_by_analogy": true}], "energy_above_that_mixture_meV_per_atom": 2}, "notes_on_the_results": {"notes": ["The relaxed crystal is itself among the listed phases, one from OQMD.", "No moments survive from a start with parallel spins.", "The band gap is direct, at Γ. The valence bands are as high at the zone-boundary point k = (0.5, 0, −0.5), to within 0.01 eV. Here k is in the reciprocal axes of the conventional cell."], "on_the_method": {"known_error": "On compounds with a large volume per atom in our tests, it missed measured formation enthalpies by 0.06 eV per atom and volumes by 1.7% on average. Its competing phases and elements may have used any of our builds. Put on one zero, their energies agreed within 0.13 meV per atom in nine of ten, but about one magnetic run in fifty ended in another state."}}, "run_times": {"relaxation_and_ground_state": ["The learned potential PET-MAD, first guess at the structure, which DFT may not use (8 atoms): 14 s on 4 vCPUs (AMD EPYC).", "r²SCAN+rVV10 single point, 2 runs (8 atoms): 11 s (168 k-points) and 14 s (36 k-points, spin-polarised) on 4 vCPUs (Intel Xeon).", "r²SCAN+rVV10 relaxation (8 atoms, 36 k-points, 6 steps): 11 s on 4 vCPUs (AMD EPYC).", "r²SCAN+rVV10 single point with band energies (8 atoms, 36 k-points, bands at 111 k-points): 12 s on 16 vCPUs (Intel Xeon).", "r²SCAN+rVV10 single point with band energies (8 atoms, 36 k-points, bands at 10 k-points): 14 s on 4 vCPUs (Intel Xeon).", "Together these used 7.5 vCPU-minutes."]}}